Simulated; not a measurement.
{"formula": "Ni12ZnSi3", "space_group": "P4/mmm", "property": "magnetocrystalline anisotropy and orbital moments", "method": {"name": "r²SCAN with spin–orbit coupling, in the projected form, by second variation, summed by tetrahedra, without the spins' canting", "program": "dft", "known_error": "On 20 ferromagnetic metals in our tests, given their measured structures and orders, it had the measured easy direction for 16 and the anisotropy constant within a factor of two for 10, but another order can reverse its sign. r²SCAN has no unique form for spins that can tilt. On 60 random magnets with small cells, in the DFT code but with smearing, older PAW data and coarser k-meshes, the spin–orbit part in its multicollinear form, which we trust less, differed from the projected form's by a median of 21%, and had the other sign for 6."}, "notes": ["The anisotropy is for 0 K, and includes the dipolar energy. We haven't tested the orbital moments against measurements.", "An element's sites are numbered as they come in the structure.", "The remaining notes are on the crystal's structure and ground state.", "r²SCAN can give a metal moments that are too large, or that the real one lacks, and can choose the wrong order."], "caution": "Some of these results are doubtful; see the notes after them.", "values": {"anisotropy_constant_MJ_per_m3": -0.05, "anisotropy_energy_meV_per_magnetic_atom": -0.01, "easy_plane_at_right_angles_to": "c", "direction_is_clear_of_the_k_point_error": false, "spin_magnetisation_T": 0.17, "orbital_moments_μB": {"spins along c": {"Ni1": 0.029, "Ni2": 0.001, "Ni3": 0.008, "Ni4": 0.02, "Ni5": 0.011}, "spins along a": {"Ni1": 0.035, "Ni2": 0.007, "Ni3": 0.014, "Ni4": 0.019, "Ni5": 0.007}}}, "structure": {"cell": {"a": 3.481, "c": 13.94}, "sites": [["Ni", "1a", 0, 0, 0], ["Ni", "1b", 0, 0, 0.5], ["Ni", "2g", 0, 0, 0.2539], ["Ni", "4i", 0, 0.5, 0.1302], ["Ni", "4i", 0, 0.5, 0.3762], ["Zn", "1c", 0.5, 0.5, 0], ["Si", "1d", 0.5, 0.5, 0.5], ["Si", "2h", 0.5, 0.5, 0.2498]], "relaxed_in": "r²SCAN", "starting_structure": "a calculated one from the Alexandria database"}, "ground_state": {"method": "r²SCAN", "program": "dft", "energy_above_hull_meV_per_atom": 7, "magnetic_order": "ferromagnetic", "kind_of_order_is_decided_in_this_method": false}, "notes_on_the_results": {"notes": ["Spin–orbit coupling is added to the collinear state by second variation. In r²SCAN the spin moments within atomic spheres are Ni1 0.50, Ni2 0.11, Ni3 0.23, Ni4 0.34, Ni5 0.14 μB.", "The spins come out lying in the plane at right angles to c. Along c they cost 0.0105 meV per magnetic atom more, so K = −0.050 MJ/m³, to within about 0.031 from the k-points and how they are summed. K is too near its error, so which direction is easier isn't settled.", "In meV per magnetic atom, the energy along a less that along c is made of −0.0061 from spin–orbit coupling in second variation with smearing, −0.0040 from removing the smearing and −0.0004 from the dipolar fields between the atoms (without a sample's shape). Half the change in each element's spin–orbit energy is Ni −0.0047, Zn −0.0006, Si −0.0001. That splits what two elements cause together equally between them, and would add up to the first part if second order were exact. The shares leave out what removing the smearing adds, so they are at best a rough guide to which element causes the anisotropy.", "Orbital moments are means over a site's atoms, projected on orthogonalised (Löwdin) atomic orbitals, in second variation, and positive where parallel to the atom's spin.", "The anisotropy field 2|K|/M would be 0.73 T, but no field, magnetic hardness or energy product is given as a value, since K's sign isn't settled.", "The dipolar part is summed over the spin density of the run without spin–orbit coupling. It leaves out each atom's field on itself, taking an atom to be all the points that lie nearest to it.", "In its projected form, r²SCAN sees the spin density only along the direction that is being tested, so a tilt of the spins away from that direction has no exchange field. Symmetry lets the spins cant when they lie along some of these directions. The projected form leaves out the energy of that canting, which can exceed the whole anisotropy, and reverse its sign.", "The finest k-mesh has 2,904 points. The directions' energies are summed on it by tetrahedra, which have no smearing but converge more slowly with the k-mesh. The density, the spin and orbital moments and the elements' shares have a Gaussian smearing of 0.1 eV. The PAW data and the cutoff, of 528 eV, are the defaults of the DFT code.", "The remaining notes are on the crystal's structure and ground state.", "The magnetic order is undecided, since the lowest states are too close to rank with confidence."]}, "run_times": {"this_property": ["r²SCAN single point (16 atoms, 363 k-points, spin-polarised): 28 s on 8 vCPUs (Intel Xeon).", "NumPy and SciPy, dipolar sum over the spin density: 6 s on 8 vCPUs (Intel Xeon).", "r²SCAN single point with force-theorem magnetic anisotropy, continued from the converged state (16 atoms, 363 k-points, 2,904-point k-mesh for the non-self-consistent bands, spin-polarised): 4.8 min on 8 vCPUs (Intel Xeon).", "Together these used 43 vCPU-minutes."]}}